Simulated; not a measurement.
{"formula": "CaEuCu2As2", "space_group": "P-3m1", "property": "relaxed structure and formation energy", "method": {"name": "r²SCAN", "program": "dft", "known_error": "On compounds other than oxides and halides in our tests, it missed measured formation enthalpies by 0.06 eV per atom and volumes by 1.6% on average. Its competing phases and elements may have used any of our builds. Put on one zero, their energies agreed within 0.13 meV per atom in nine of ten, but about one magnetic run in fifty ended in another state."}, "notes": ["A learned potential took the relaxation's first steps, and DFT finished it. No distortion of lower symmetry was looked for, except any that an order of spins or orbitals brings, so the crystal may be unstable against one.", "The hull is built from a list of measured and predicted phases of these elements, in the same method. Most of those were relaxed by a learned potential and then loosely by DFT, which in a few left the potential's cell as it was.", "In our tests the cohesive energies of 22 transition metals missed by 0.4 eV per atom on average, and a compound carries its elements' errors in proportion.", "The states at the Fermi level are averaged over about 0.1 eV.", "Our list of phases has no other structure of this formula, so none was compared.", "r²SCAN can make the volume of a compound of divalent Eu 5% too small.", "r²SCAN can choose the wrong magnetic order in a metal."], "caution": "Some of these results are doubtful; see the notes after them.", "values": {"formation_energy_eV_per_atom": -0.96, "energy_above_hull_meV_per_atom": 2, "cohesive_energy_eV_per_atom": 3.93, "band_gap_eV": 0.0, "states_at_fermi_level_per_eV_per_atom": 0.17, "unenhanced_sommerfeld_coefficient_mJ_per_K2_per_mol_of_atoms": 0.41, "density_g_per_cm3": 6.35, "volume_Å3_per_atom": 20.44, "magnetic_order": "ferromagnetic", "kind_of_order_is_decided_in_this_method": false, "net_moment_μB_per_formula_unit": 7.01, "dimensions_of_bonding": 3, "is_polar": false, "nearest_neighbours_Å": {"Cu–As": 2.41, "Ca–As": 3.12, "Eu–Cu": 3.18}, "neighbours": {"Ca": "6 As at 3.12 Å and 6 Cu at 3.13 Å [CaAs₆ octahedron, angles 84 to 96°]", "Eu": "6 Cu at 3.18 Å and 6 As at 3.18 Å [EuAs₆ octahedron, angles 82 to 98°]", "Cu": "3 As at 2.41 Å, 3 Ca at 3.13 Å and 3 Eu at 3.18 Å [CuAs₃ trigonal plane]", "As": "3 Cu at 2.41 Å, 3 Ca at 3.12 Å and 3 Eu at 3.18 Å"}, "lowest_mixture_of_other_formulas": [{"formula": "CaCuAs", "space_group": "P6_3/mmc", "share_of_atoms": 0.5, "formation_energy_eV_per_atom": -0.946, "structure_is_from": "the Materials Project"}, {"formula": "EuCuAs", "space_group": "P6_3/mmc", "share_of_atoms": 0.5, "formation_energy_eV_per_atom": -0.978, "structure_is_from": "the Materials Project"}], "energy_above_that_mixture_meV_per_atom": 2}, "structure": {"cell": {"a": 4.173, "c": 8.133}, "sites": [["Ca", "1a", 0, 0, 0], ["Eu", "1b", 0, 0, 0.5], ["Cu", "2d", "1/3", "2/3", 0.245], ["As", "2d", "1/3", "2/3", 0.7554]], "relaxed_in": "r²SCAN", "before_relaxation": {"source": "a calculated one from the Open Quantum Materials Database", "space_group": "P-3m1", "cell": {"a": 4.211, "c": 8.042}, "sites": [["Ca", "1a", 0, 0, 0], ["Eu", "1b", 0, 0, 0.5], ["Cu", "2d", "1/3", "2/3", 0.2481], ["As", "2d", "1/3", "2/3", 0.7524]]}}, "notes_on_the_results": {"notes": ["Through its 6 As, Ca shares faces with 2 Eu, edges with 6 Ca and 6 Cu, and corners with 12 Eu and 6 Cu. Through its 6 As, Eu shares faces with 2 Ca, edges with 6 Eu and 6 Cu, and corners with 12 Ca and 6 Cu. Through its 3 As, Cu shares edges with 3 Ca and 3 Eu, and corners with 3 Ca, 3 Eu and 6 Cu (Cu–As–Cu 120°).", "The formation energy is relative to fcc Ca, distorted bcc Eu (antiferromagnetic in r²SCAN), fcc Cu and black As (not its usual form).", "The magnetic order is undecided, since the lowest states are too close to rank with confidence.", "It has no gap, as the valence and conduction bands overlap, by at least 0.67 eV. r²SCAN puts europium's filled 4f states too high, which often closes a gap, and then makes its magnetic order unreliable. In that functional the crystal's electrons nearly fill whole bands, so the real one may well be a semiconductor."]}, "run_times": {"relaxation_and_ground_state": ["The learned potential PET-OMat, first guess at the structure, which DFT may not use (6 atoms): 7 s on 4 vCPUs (AMD EPYC).", "r²SCAN single point, 6 runs (spin-polarised): from 13 s (6 atoms, 108 k-points) to 50 s (12 atoms, 225 k-points, light settings) on 4 vCPUs (Intel Xeon), summing to 2.9 min.", "r²SCAN single point, 5 runs (spin-polarised): from 10 s (12 atoms, 441 k-points) to 95 s (24 atoms, 144 k-points, light settings) on 16 vCPUs, summing to 4.6 min.", "r²SCAN relaxation (6 atoms, 375 k-points, spin-polarised, 4 steps): 5 s on 16 vCPUs (AMD EPYC).", "r²SCAN single point with band energies, 2 runs (6 atoms, 882 k-points, spin-polarised): 19 s (bands at 212 k-points) and 63 s (bands at 718 k-points) on 16 vCPUs (Intel Xeon).", "r²SCAN single point with band energies, 2 runs (6 atoms, 882 k-points, spin-polarised): 31 s (bands at 21 k-points) and 36 s (bands at 1 k-point) on 4 vCPUs (Intel Xeon).", "Together these used 1.9 vCPU-hours."]}}